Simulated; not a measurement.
{"formula": "SrIrGa6", "space_group": "P4/mmm", "property": "electric field gradients and quadrupole couplings", "method": {"name": "r²SCAN", "program": "dft", "known_error": "These runs use's own PAW data, which differ from the ground state's."}, "notes": ["The gradients are for atoms at rest. Vzz is the tensor's principal value of largest size. A coupling is the size of eQVzz/h, for the isotope's tabulated quadrupole moment Q (Stone, IAEA, INDC(NDS)-0833, 2021). A site's number counts its element's sites in the structure's order.", "Spin–orbit coupling is left out, which can move the gradients at and beside Ir. In our tests it moved some heavy elements' by next to nothing, and Bi's in Bi₂Se₃ by over half."], "caution": "Some of these results are doubtful; see the notes after them.", "values": {"sites": {"Sr": {"Vzz_1e21_V_per_m2": 4.02, "asymmetry": 0.0, "isotope": "87Sr", "quadrupole_coupling_size_MHz": 29.7, "highest_NQR_line_MHz": 4.95}, "Ir": {"Vzz_1e21_V_per_m2": 3.73, "asymmetry": 0.0, "Vzz_axis": "along c", "isotope": "191Ir", "quadrupole_coupling_size_MHz": 73.6, "highest_NQR_line_MHz": 36.8}, "Ga1": {"Vzz_1e21_V_per_m2": -2.93, "asymmetry": 0.0, "isotope": "69Ga", "quadrupole_coupling_size_MHz": 12.1, "highest_NQR_line_MHz": 6.05}, "Ga2": {"Vzz_1e21_V_per_m2": 7.92, "asymmetry": 0.26, "isotope": "69Ga", "quadrupole_coupling_size_MHz": 32.8, "highest_NQR_line_MHz": 16.6}}}, "structure": {"cell": {"a": 4.311, "c": 8.286}, "sites": [["Sr", "1a", 0, 0, 0], ["Ir", "1b", 0, 0, 0.5], ["Ga", "2h", 0.5, 0.5, 0.1493], ["Ga", "4i", 0, 0.5, 0.3345]], "relaxed_in": "r²SCAN", "starting_structure": "a calculated one from the Alexandria database"}, "ground_state": {"method": "r²SCAN", "program": "dft", "energy_above_hull_meV_per_atom": 16, "magnetic_order": "none"}, "notes_on_the_results": {"notes": ["By Löwdin's projections in the DFT code, Ir's d orbitals hold 8.21 electrons, and dxy + dx²−y² − (dxz + dyz)/2 − dz² is −0.03, with z along the axis of Vzz. These counts move charge from anions to cations, so they compare only between sites with like neighbours, and to about 0.03 electron. A positive imbalance makes Vzz more positive, but uneven p orbitals, which aren't counted, often outweigh it.", "The gradient at Ir is less sure than the known error says.", "At Sr, Ga1 and Ga2, a coarser mesh of k-points may change the gradient by up to a quarter, or by 0.04 × 10²¹ V/m² where it is small."]}, "run_times": {"this_property": ["r²SCAN single point with electric field gradients (8 atoms, 2,560 k-points): 29 s on 4 vCPUs (Intel Xeon).", "r²SCAN single point with electric field gradients on a coarser k-mesh as a check (8 atoms, 1,210 k-points): 81 s on 4 vCPUs (Intel Xeon).", "r²SCAN single point (8 atoms, 576 k-points): 19 s on 4 vCPUs (AMD EPYC).", "Together these used 8.6 vCPU-minutes."]}}